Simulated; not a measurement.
{"formula": "NbI5", "space_group": "P-1", "property": "relaxed structure and ground state", "method": {"name": "PBE", "program": "dft", "in_general": "The crystal is relaxed with density functional theory in a plane-wave PAW code, using PBE, a GGA functional, with spin. DFT starts from a learned potential's guess (PET-MAD or PET-OMat) where that lies near the starting structure, and from the starting structure too where the guess goes far. A few collinear magnetic orders are tried wherever a moment survives, and the relaxation keeps the starting symmetry unless such an order lowers it. All this is at 0 K, for perfectly ordered crystals, without zero-point energy, spin–orbit coupling, a Hubbard U or long-range dispersion forces.", "caveats": ["Spin–orbit coupling, which is left out, may narrow this gap. In our tests on 207 iodides, pooled over methods from PBE and r²SCAN to hybrids and G₀W₀, it took 0.2 eV off the gap in the median, and up to 0.5."]}, "caution": "Some of these results are doubtful; see the notes after them.", "values": {"volume_Å3_per_atom": 46.54, "density_g_per_cm3": 4.33, "formation_energy_eV_per_atom": -0.445, "band_gap_eV": 0.96, "least_direct_gap_eV": 1.02, "magnetic_order": "none"}, "structure": {"cell": {"a": 7.638, "b": 8.145, "c": 10.781, "alpha": 109.57, "beta": 91.14, "gamma": 115.73}, "sites": [["Nb", "2i", 0.0985, 0.214, 0.2202], ["I", "2i", 0.0798, 0.8289, 0.5742], ["I", "2i", 0.1199, 0.6303, 0.8504], ["I", "2i", 0.2219, 0.174, 0.958], ["I", "2i", 0.2954, 0.013, 0.2493], ["I", "2i", 0.4244, 0.5615, 0.3255]], "relaxed_in": "PBE", "starting_structure": "a measured one from the Crystallography Open Database", "before_relaxation": {"space_group": "P-1", "cell": {"a": 6.977, "b": 7.591, "c": 10.322, "alpha": 109.07, "beta": 90.93, "gamma": 116.17}, "sites": [["Nb", "2i", 0.1066, 0.2243, 0.2242], ["I", "2i", 0.0781, 0.8134, 0.5585], ["I", "2i", 0.1271, 0.6116, 0.8508], ["I", "2i", 0.2483, 0.1893, 0.9545], ["I", "2i", 0.3154, 0.0051, 0.2512], ["I", "2i", 0.4618, 0.5921, 0.3364]]}}, "measured": ["Measured at an unlisted temperature: a = 6.977 Å, b = 7.591 Å, c = 10.322 Å, α = 109.07°, β = 90.93° and γ = 116.17° (Zeitschrift für Naturforschung B 35, 12, 1980; COD 7221145). The relaxed volume is 22.6% larger. In the measured cell, the relaxed fractional coordinates put every atom within 0.26 Å of its measured place."], "notes_on_the_results": {"notes": ["Relaxed NbI₅: space group P-1, 12 atoms in the primitive cell, 46.54 Å³ per atom, 4.33 g/cm³", "Neighbours: Nb has 6 I at 2.67 to 2.96 Å [NbI₆ octahedron, uneven bonds, angles 78 to 105°]. I1 has 1 Nb at 2.67 Å. I2 has 1 Nb at 2.72 Å. I3 has 2 Nb at 2.95 and 2.96 Å (102° apart). I4 has 1 Nb at 2.74 Å. I5 has 1 Nb at 2.67 Å.", "The strongest bonds, judged by their lengths, form separate Nb₂I₁₀ groups, and the shortest contact between those is I–I at 4.20 Å.", "Formation energy: −0.445 eV per atom, from bcc Nb (space group Im-3m) and solid I₂ (space group Cmce).", "Magnetism: no moments survive from a start with parallel spins.", "Band gap (PBE): 0.96 eV, indirect, from a point near k = (0.2, −0.26, 0.16) to a point near k = (0.42, 0.1, −0.41). The least direct gap is 1.02 eV, at a point near k = (0.29, −0.29, 0.21). Spin–orbit coupling, which is left out, may narrow this gap. In our tests on 207 iodides, pooled over methods from PBE and r²SCAN to hybrids and G₀W₀, it took 0.2 eV off the gap in the median, and up to 0.5. Here k is in the reciprocal axes of the conventional cell."], "on_the_method": {"caveats": ["Its layers, chains or molecules are all but unbound in this functional, so its volume probably depends on where the relaxation stopped."]}}, "run_times": {"this_calculation": ["PBE single point (12 atoms, 24 k-points, spin-polarised): 18 s on 4 vCPUs (AMD EPYC).", "PBE single point (12 atoms, 96 k-points): 14 s on 16 vCPUs (AMD EPYC).", "PBE relaxation, 3 runs (12 atoms): from 7 s (48 k-points, 2 steps) to 34 s (48 k-points, 9 steps) on 16 vCPUs (AMD EPYC), summing to 53 s.", "PBE single point with band energies, 2 runs (12 atoms, 48 k-points): 11 s (bands at 47 k-points) and 15 s (bands at 145 k-points) on 16 vCPUs (AMD EPYC).", "PBE single point with band energies (12 atoms, 48 k-points, bands at 15 k-points): 19 s on 4 vCPUs (AMD EPYC).", "Together these used 27 vCPU-minutes."]}}